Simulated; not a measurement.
{"formula": "La4FeSb2Se10", "space_group": "Pbcm", "property": "a calculation that gave no result", "of": "relaxed structure and ground state", "method": {"name": "LAK", "program": "VASP 6.6.1", "in_general": "The crystal is relaxed with density functional theory in VASP, a plane-wave PAW code, using LAK, a meta-GGA functional, with spin. DFT starts from a learned potential's guess (PET-MAD or PET-OMat) where that lies near the starting structure, and from the starting structure too where the guess goes far. A few collinear magnetic orders are tried wherever a moment survives, and the relaxation keeps the starting symmetry unless such an order lowers it. All this is at 0 K, for perfectly ordered crystals, without zero-point energy, spin–orbit coupling, a Hubbard U or long-range dispersion forces. VASP gives the energies, forces and stresses, and our own optimiser moves the atoms and the cell, with the stress corrected for the finite cutoff."}, "notes": ["Its times may leave out other runs that it had begun."], "structure": {"relaxed_in": null, "starting_structure": "a measured one from the Crystallography Open Database", "before_relaxation": {"space_group": "Pbcm", "cell": {"a": 15.596, "b": 7.869, "c": 13.96}, "sites": [["La", "4c", 0.1208, 0.25, 0], ["La", "4c", 0.6236, 0.25, 0], ["La", "4d", 0.188, 0.6262, 0.25], ["La", "4d", 0.4354, 0.371, 0.25], ["Fe", "4c", 0.3764, 0.25, 0], ["Sb", "4d", 0.034, 0.9507, 0.25], ["Sb", "4d", 0.2842, 0.0493, 0.25], ["Se", "4d", 0.1292, 0.2439, 0.25], ["Se", "4d", 0.3706, 0.7579, 0.25], ["Se", "8e", 0.0444, 0.5813, 0.1029], ["Se", "8e", 0.207, 0.5836, 0.6026], ["Se", "8e", 0.2885, 0.0756, 0.6027], ["Se", "8e", 0.4652, 0.0824, 0.1061]]}}, "notes_on_the_results": {"notes": ["It was stopped before it finished."]}, "run_times": {"this_calculation": ["The learned potential PET-OMat, first guess at the structure, which DFT may not use (68 atoms): 9 s on 4 vCPUs (AMD EPYC).", "VASP, LAK single point, unfinished (68 atoms, 4 k-points, spin-polarised, light settings): 6.0 h on 16 vCPUs (Intel Xeon).", "Together these used 96 vCPU-hours."]}}